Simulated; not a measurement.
{"formula": "YCd2", "space_group": "P6/mmm", "property": "magnetic ground state among collinear orders", "method": {"name": "r²SCAN", "program": "dft", "known_error": "On metals with no moment on V to Ni or in an f shell in our tests, it told rightly whether a magnet has a net moment or is an antiferromagnet in 4 of 7, gave moments to 7 of 18 that have no magnetic order, and made weak magnets' moments several times too large. Its competing phases and elements may have used one too. Put on one zero, their energies agreed within 0.13 meV per atom in nine of ten, but about one magnetic run in fifty ended in another state."}, "notes": ["The moments are spins alone, and a site's is that within a sphere whose radius is about 0.4 of its atom's shortest bond.", "The polarisation is averaged over about 0.1 eV."], "caution": "Some of these results are doubtful; see the notes after them.", "values": {"magnetic_order": "ferromagnetic", "kind_of_order_is_decided_in_this_method": false, "net_moment_μB_per_formula_unit": 0.22, "magnetisation_T": 0.035, "site_moments_μB": {"Y": 0.12}, "spin_polarisation_at_fermi_level_percent": 25, "list_of_orders": [{"order": "parallel spins", "energy_meV_per_magnetic_atom": 0}, {"order": "no moments", "energy_meV_per_magnetic_atom": 1.2}]}, "structure": {"cell": {"a": 4.896, "c": 3.514}, "sites": [["Y", "1a", 0, 0, 0], ["Cd", "2d", "1/3", "2/3", 0.5]], "relaxed_in": "r²SCAN", "starting_structure": "a measured one from the Crystallography Open Database"}, "ground_state": {"method": "r²SCAN", "program": "dft", "energy_above_hull_meV_per_atom": 0}, "notes_on_the_results": {"notes": ["By their coarse meshes of k-points, the list's energies can be several meV off.", "The crystal's relaxation began in space group P-3m1 with 3 atoms in the primitive cell, and ended within 0.03 Å of the higher symmetry of space group P6/mmm.", "Learned potentials relaxed some other structures of this formula and put them higher, and DFT didn't calculate them, so one may still be lower.", "The magnetic order is undecided, since the lowest states are too close to rank with confidence. The values are for one of them. DFT often gives a metal weak moments that the real one lacks, so this one's may not be real.", "This is the lowest state found from five collinear starts. The list's distances and energies, per Y, are from rougher runs with fewer k-points, on the structure relaxed from parallel spins. With the two compared states relaxed and with the full k-points, the best other state lies 3.3 meV per Y higher."]}}